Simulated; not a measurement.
{"formula": "CuHgSCl", "space_group": "Pbam", "property": "orbital make-up of the electronic states", "method": {"name": "r²SCAN+rVV10, with Löwdin's projections of the states", "program": "our DFT code", "known_error": "In our tests on 61 crystals, our DFT code and VASP agreed within 0.05 eV on a centre and 1 point on a share nine times in ten, but another choice of orbitals often changes a share by 10 to 60% of itself, and typically moves a centre by 0.1 eV, or by 0.3 for an early metal's d and 0.7 for a metal's p."}, "notes": ["Our DFT code projects the states on free atoms' orbitals, made orthogonal by Löwdin's method, and our own script averages over energy, so counts and shares are approximate.", "A shell's centre is the mean energy of the middle 80% of its filled states, over all its element's atoms, and its marks are the means around their 10% and 90% points. Its count includes its share of the bonds, so a formally empty shell has one too.", "Energies are from the valence-band top, and states are counted down to −12 eV, or −17 for Hg 5d, S 3p and Cl 3p. A shell may have gaps between its marks, so its centre is a mean and needn't be a level. Weight in a distant band can pull a mark far out, and the centre too.", "The shares of the highest filled and the lowest empty state are means over any states that are degenerate with them. Those within 0.3 eV can differ, since a flatter band nearby can outweigh that state.", "These states are calculated without spin–orbit coupling, which would split Hg 5d.", "The remaining notes are on the crystal's structure and ground state.", "r²SCAN binds monovalent Cu in halides too weakly against divalent Cu and the metal, by 0.3 to 0.5 eV for each Cu atom in our tests against measurement. So it makes the real CuCl, CuBr and CuI unstable, and halides with less Cu too stable.", "r²SCAN+rVV10 puts Cu's and Ag's filled d levels too high, so such a compound's gap is typically 0.6 to 1.1 eV too narrow, and can close."], "caution": "Some of these results are doubtful; see the notes after them.", "structure": {"cell": {"a": 9.847, "b": 17.855, "c": 3.989}, "sites": [["Cu", "4g", 0.0664, 0.0668, 0], ["Cu", "4g", 0.0959, 0.625, 0], ["Hg", "4h", 0.0249, 0.2327, 0.5], ["Hg", "4h", 0.2445, 0.3909, 0.5], ["S", "4h", 0.0065, 0.366, 0.5], ["S", "4h", 0.0114, 0.9001, 0.5], ["Cl", "4g", 0.2245, 0.5148, 0], ["Cl", "4g", 0.2526, 0.23, 0]], "relaxed_in": "r²SCAN+rVV10", "starting_structure": "a measured one from the Crystallography Open Database"}, "values": {"filled_shells": {"Cu 3d": {"electrons_per_atom": 9.8, "centre_eV": -1.66, "lower_mark_eV": -3.8, "upper_mark_eV": -0.7}, "Hg 5d": {"electrons_per_atom": 9.9, "centre_eV": -7.43, "lower_mark_eV": -8.3, "upper_mark_eV": -6.1}, "S 3p": {"electrons_per_atom": 4.8, "centre_eV": -4.47, "lower_mark_eV": null, "upper_mark_eV": -1.5}, "Cl 3p": {"electrons_per_atom": 5.7, "centre_eV": -3.85, "lower_mark_eV": -5.7, "upper_mark_eV": -1.6}}, "shares_within_0.3_eV_of_the_valence_band_top_percent": {"Cu 3d": 60, "S 3p": 28, "Cl 3p": 7, "Hg 5d": 1, "the rest": 3}, "shares_within_0.3_eV_of_the_conduction_band_bottom_percent": {"S 3p": 23, "Cu 3d": 6, "Hg 5d": 5, "Cl 3p": 4, "the rest": 62}, "shares_of_the_highest_filled_state_percent": {"Cu 3d": 58, "S 3p": 33, "Cl 3p": 7, "Hg 5d": 1, "the rest": 2}, "shares_of_the_lowest_empty_state_percent": {"S 3p": 21, "Cu 3d": 6, "Hg 5d": 6, "Cl 3p": 2, "the rest": 65}}, "ground_state": {"method": "r²SCAN+rVV10", "program": "our DFT code", "energy_above_hull_meV_per_atom": 6, "magnetic_order": "none"}, "notes_on_the_results": {"notes": ["Part of S 3p lies far down, among the s bands, which pull its lower mark down to −7.6 eV, so that isn't given as a value.", "The rest of the states lies in shells that aren't named, such as most elements' outer s, or in no orbital, as between the atoms. At the conduction-band bottom it is so large that the named shells are a poor description. Most metals' empty p shells aren't projected on, so their neighbours' counts and shares take in part of that weight.", "The remaining notes are on the crystal's structure and ground state.", "The crystal's strongest bonds, judged by their lengths, formed layers before its relaxation, and now form a three-dimensional network."]}, "run_times": {"this_property": ["Our DFT code, r²SCAN+rVV10 single point with density of states (32 atoms, 72 k-points, 336-point k-mesh for the density of states): 99 s on 16 vCPUs (AMD EPYC)."]}}